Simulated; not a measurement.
{"what": "The passage of one Zr atom through monolayer 1T-HfS₂ with no defect.", "series": ["Metals through monolayer 1T-HfS₂ with no defect (the metal changes)", "Zr through openings in monolayer 1T-HfS₂ (the opening changes)", "Zr through sheets with no defect (the sheet changes)"], "method": "Plane-wave PAW DFT in our DFT code, with a smooth cutoff about 330 eV, Gaussian smearing of 0.01 eV, a dipole correction and a search for lower electronic states at each minimum and top. Structures, and every value that names no other method, are from r²SCAN+rVV10 on Γ alone, at its own lattice constant. The values of HSE06+rVV10, rev-vdW-DF2, RPBE are single points at those structures, and not their own minima or saddles. HSE06's rVV10 has our DFT code's own fitted damping. RPBE has no dispersion. Each value under energies includes the change that r²SCAN+rVV10 gave on a Γ-centred 3×3 k-mesh. The periodic cell is neutral, with one guest, and the sheet free-standing, with no substrate, metal film or field. Energies are static, with no zero-point or thermal terms, and with collinear spin and no spin–orbit coupling.", "search": "The learned potential PET-MAD-S 1.6 proposed the structures: it dropped the atom on up to ten spots of each face (or of one, where they're alike) and put it at 16 random places in the sheet, all within 2.4 Å of the cell's middle, and relaxed 3 ways through, of which 1 had its minima relaxed in DFT. The minima and tops given here were then relaxed in r²SCAN+rVV10, with every atom free and the cell fixed, the tops by a climbing elastic band. The atom was also dropped on any of the usual sites that those lacked in r²SCAN+rVV10 itself. The path is the lowest over all those hops, which may be joined through copies by symmetry. Hops that looked far lower than the highest weren't climbed. No path was tried on which the atom stays behind in place of one of the sheet's, so a lower route may exist.", "lab_check": "The barriers are unchecked, as we found no measured one for a metal's passage through a known opening. Against related measurements, mostly on supported sheets or bulk crystals, r²SCAN+rVV10 missed two of our marks. Taking a top under the free atom's energy plus 0.3 eV as passable, it gave 4 of 5 reported outcomes (3 of them inferred with DFT's help), but not the only one that was blocked, Au at bilayer silica. For K on graphene it gave a binding 46% (0.46 eV) stronger, and a height just over 7% lower, than those on graphite, against marks of 25% and 7%. It met our marks on 6 bond lengths in graphene's holes (1.2% off on average; 4 are EXAFS fits of N-doped carbon powders) and on adatoms' sites and magnetism (5 of 6 right, but not Co's site).", "known_errors": "The search can miss a lower path or minimum. A second one, with other random starts and twice the effort, moved 5 of 58 random cases' barriers by over 0.1 eV: one down by 0.4 eV (53%), and four up by 8 to 14%. Another learned potential led DFT to a barrier over 0.1 eV lower in 2 of 27 (by 4 to 5%), and to such a deeper minimum in 1 of 28 (by 7% of its binding). Cells about twice as large moved 10 barriers by 0.05 eV on average (1.5% of their mean, but 45% of the smallest), and their binding energies by up to 7%, though the cases that depend most on the k-mesh weren't among them. In 4 cases VASP, on the same structures, differed by up to 0.02 eV in the barrier (at most 8%) and up to 0.13 eV in the binding energy (29% of that one).", "definitions": "A minimum counts if the guest has pulled none of the sheet's atoms from its place, or else only where no other was found. A landing is the lowest such one that an atom dropped from that side relaxed into, which can lie within the sheet, or at which the proposed paths stopped at over 1.9 Å from the middle on that side, if the way from there has the same top. A barrier is the path's top over that landing, so it leaves out the energy to get away again afterwards. The binding energy is the free atom's and the empty sheet's, less that of the deepest minimum that counts, which needn't lie on the path. A height is over the sheet's middle plane, as that lies about the atom. The solid metal is hcp Zr.", "doubts": ["Some of these results are doubtful; see the notes after them."], "empty_sheet": {"cell": "Hf16S32", "unstrained_lattice_constant_A": 3.633, "faces_are_alike": true, "widest_straight_channel_radius_to_the_nuclei_A": 1.21, "cell_moment_muB": {"r²SCAN+rVV10": 0.0, "HSE06+rVV10": 0.0, "rev-vdW-DF2": 0.0, "RPBE": 0.0}, "highest_filled_and_lowest_empty_level_from_the_upper_vacuum_eV": {"r²SCAN+rVV10": [-6.69, -5.09], "HSE06+rVV10": [-7.04, -4.94]}}, "free_atom_moment_muB": {"r²SCAN+rVV10": 4.0, "HSE06+rVV10": 4.0, "rev-vdW-DF2": 2.0, "RPBE": 2.0}, "energies": {"barrier_from_above_eV": {"r²SCAN+rVV10": 3.08, "HSE06+rVV10": 3.03, "rev-vdW-DF2": 2.67, "RPBE": 2.71}, "binding_energy_eV": {"r²SCAN+rVV10": 4.85, "HSE06+rVV10": 5.09, "rev-vdW-DF2": 5.47, "RPBE": 4.7}, "top_over_the_free_atom_eV": {"r²SCAN+rVV10": -1.7, "HSE06+rVV10": -1.97, "rev-vdW-DF2": -2.73, "RPBE": -1.91}, "top_over_the_deepest_minimum_eV": {"r²SCAN+rVV10": 3.15, "HSE06+rVV10": 3.12, "rev-vdW-DF2": 2.74, "RPBE": 2.8}, "deepest_minimum_over_the_solid_metal_eV": {"r²SCAN+rVV10": 1.11}, "top_over_the_solid_metal_eV": {"r²SCAN+rVV10": 4.26}}, "agreement": {"barrier_from_above": "The 4 functionals span 0.41 eV (13% of r²SCAN+rVV10's value), and agree on the sign.", "binding_energy": "The 4 functionals span 0.77 eV (16% of r²SCAN+rVV10's value), and agree on the sign.", "top_over_the_free_atom": "The 4 functionals span 1.03 eV (61% of r²SCAN+rVV10's value), and agree on the sign."}, "rates": {"about": "log₁₀ of the passages a second of an atom at the upper landing, by Arrhenius's law with an assumed, and not calculated, attempt frequency of 10¹³ per second. It leaves out getting away on the far side, and the atom's leaving by easier ways.", "at_100_C": {"r²SCAN+rVV10": -28.6, "HSE06+rVV10": -27.9, "rev-vdW-DF2": -23.1, "RPBE": -23.6, "spread_in_decades": 5.5}, "at_400_C": {"r²SCAN+rVV10": -10.1, "HSE06+rVV10": -9.7, "rev-vdW-DF2": -7.0, "RPBE": -7.3, "spread_in_decades": 3.1}}, "landing_from_above": {"height_A": 2.47, "nearest_neighbours_A": {"S": [2.42, 2.42, 2.42], "Hf": [3.18, 3.32, 3.32]}, "guest_hirshfeld_moment_muB": 0.81, "guest_bader_charge_e": 1.5, "largest_move_of_a_sheet_atom_A": 0.14, "cell_moment_muB": {"r²SCAN+rVV10": 2.0, "HSE06+rVV10": 2.0, "rev-vdW-DF2": 2.0, "RPBE": 2.0}, "highest_filled_and_lowest_empty_level_from_the_upper_vacuum_eV": {"r²SCAN+rVV10": [-4.77, -4.5], "HSE06+rVV10": [-4.89, -4.32]}}, "deepest_minimum": {"height_A": -2.5, "nearest_neighbours_A": {"S": [2.42, 2.42, 2.42], "Hf": [3.22, 3.22, 3.22]}, "guest_hirshfeld_moment_muB": 0.61, "guest_bader_charge_e": 1.46, "largest_move_of_a_sheet_atom_A": 0.16, "cell_moment_muB": {"r²SCAN+rVV10": 2.0, "HSE06+rVV10": 2.0, "rev-vdW-DF2": 2.0, "RPBE": 2.0}, "highest_filled_and_lowest_empty_level_from_the_upper_vacuum_eV": {"r²SCAN+rVV10": [-5.8, -5.39], "HSE06+rVV10": [-5.93, -5.25]}}, "top_of_the_path": {"height_A": 0.66, "nearest_neighbours_A": {"S": [2.48, 2.53, 2.62, 2.72, 2.84], "Hf": [2.75, 2.88, 3.36, 3.42]}, "guest_hirshfeld_moment_muB": 0.21, "guest_bader_charge_e": 1.66, "sheet_bonds_opened": ["Hf–S from 2.54 to 4.12 Å", "Hf–S from 2.54 to 4.99 Å"], "largest_move_of_a_sheet_atom_A": 1.49, "cell_moment_muB": {"r²SCAN+rVV10": 2.0, "HSE06+rVV10": 2.0, "rev-vdW-DF2": 2.0, "RPBE": 2.0}, "about_the_moments": "On the finer k-mesh r²SCAN+rVV10 gives the cell 0.67 μB, so these moments, and the splitting of any levels, come partly from the coarser one.", "highest_filled_and_lowest_empty_level_from_the_upper_vacuum_eV": {"r²SCAN+rVV10": [-5.02, -4.87], "HSE06+rVV10": [-5.07, -4.72]}, "energy_of_bending_the_sheet_alone_eV": 5.29}, "path": {"about": "From above to below, in r²SCAN+rVV10, without the finer mesh. Energies count from the landing from above, and the images' include the smearing's entropy.", "steps": [{"minimum_eV": 0.0, "height_A": 2.47, "nearest_neighbours_A": {"S": [2.42, 2.42, 2.42], "Hf": [3.18, 3.32, 3.32]}}, {"hop": "climbed", "top_eV": 2.88, "images_height_A": [2.47, 1.75, 1.64, 1.6, 1.41, 1.1, 0.66, 0.0], "images_eV": [0.0, 0.41, 0.64, 1.05, 1.92, 2.47, 2.88, 2.55], "images_cell_moment_muB": [2.0, 0.0, 0.0, 0.0, 0.0, 0.0, 2.0, 0.0]}, {"minimum_eV": 2.55, "height_A": 0.0, "nearest_neighbours_A": {"S": [2.54, 2.54, 2.71, 2.72, 2.77, 2.77], "Hf": [2.74, 2.74, 3.28, 3.28]}}, {"hop": "climbed", "top_eV": 2.88, "images_height_A": [0.0, -0.66, -1.54, -1.7, -1.56, -1.59, -1.4, -1.55], "images_eV": [2.55, 2.88, 1.44, 0.53, 0.91, 1.08, 2.01, 0.81], "images_cell_moment_muB": [0.0, 2.0, 0.0, 0.0, 0.0, 0.0, 0.0, 2.0], "its_dips_relaxed": [{"minimum_eV": -0.02, "height_A": -2.5, "nearest_neighbours_A": {"S": [2.42, 2.42, 2.42], "Hf": [3.22, 3.22, 3.22]}}]}, {"minimum_eV": 0.81, "height_A": -1.55, "nearest_neighbours_A": {"S": [2.42, 2.42, 2.49, 2.56], "Hf": [2.95, 3.47, 3.47]}}, {"hop": "not climbed, as it looked far lower than the highest"}, {"minimum_eV": 0.0, "height_A": -2.47, "nearest_neighbours_A": {"S": [2.42, 2.42, 2.42], "Hf": [3.18, 3.32, 3.32]}}]}, "structures": {"about": "Cartesian positions in Å, from r²SCAN+rVV10, of the guest and of 24 of the sheet's atoms about its way.", "cell": [[14.533, 0.0, 0.0], [-7.267, 12.586, 0.0], [0.0, 0.0, 17.0]], "empty": ["Hf -0.91 1.57 0.00", "S 0.91 0.52 1.44", "S -0.91 -0.52 -1.44", "Hf -2.73 4.72 0.00", "S -0.91 3.67 1.44", "S -2.72 2.62 -1.44", "Hf 0.91 -1.57 0.00", "S 2.73 -2.62 1.44", "S 0.91 -3.67 -1.44", "Hf 2.72 1.57 0.00", "S 2.73 -0.52 -1.44", "Hf 0.91 4.72 0.00", "S 2.72 3.67 1.44", "S 0.91 2.62 -1.44", "S -6.36 0.52 1.44", "S -4.54 -2.62 1.44", "Hf -4.54 1.57 0.00", "S -2.73 0.53 1.44", "S -4.54 -0.52 -1.44", "S -4.54 3.67 1.44", "Hf -0.91 -4.72 0.00", "Hf -2.72 -1.57 0.00", "S -0.91 -2.62 1.44", "S -2.72 -3.67 -1.44"], "landing_from_above": ["Zr -0.91 -0.48 2.48", "Hf -0.91 1.55 0.03", "S 1.03 0.57 1.49", "S -0.91 -0.51 -1.44", "Hf -2.72 4.69 -0.01", "S -0.91 3.65 1.47", "S -2.71 2.64 -1.46", "Hf 0.93 -1.58 -0.06", "S 2.70 -2.60 1.45", "S 0.91 -3.67 -1.44", "Hf 2.73 1.60 -0.07", "S 2.73 -0.53 -1.46", "Hf 0.90 4.69 -0.01", "S 2.73 3.66 1.44", "S 0.89 2.64 -1.46", "S -6.37 0.54 1.43", "S -4.52 -2.60 1.45", "Hf -4.55 1.60 -0.06", "S -2.85 0.57 1.49", "S -4.55 -0.53 -1.46", "S -4.54 3.66 1.44", "Hf -0.91 -4.78 -0.05", "Hf -2.75 -1.58 -0.06", "S -0.91 -2.70 1.50", "S -2.73 -3.67 -1.44"], "deepest_minimum": ["Zr -2.72 0.52 -2.45", "Hf -0.96 1.54 0.04", "S 0.90 0.53 1.44", "S -0.79 -0.59 -1.51", "Hf -2.72 4.76 0.06", "S -0.91 3.66 1.44", "S -2.72 2.76 -1.51", "Hf 0.94 -1.59 0.06", "S 2.73 -2.63 1.46", "S 0.92 -3.67 -1.44", "Hf 2.71 1.57 -0.01", "S 2.73 -0.53 -1.44", "Hf 0.90 4.71 -0.01", "S 2.72 3.67 1.41", "S 0.86 2.60 -1.44", "S -6.35 0.53 1.44", "S -4.54 -2.62 1.44", "Hf -4.49 1.54 0.04", "S -2.72 0.52 1.54", "S -4.66 -0.59 -1.51", "S -4.54 3.67 1.44", "Hf -0.91 -4.71 -0.01", "Hf -2.73 -1.52 0.04", "S -0.91 -2.62 1.44", "S -2.72 -3.62 -1.44"], "top_of_the_path": ["Zr -1.97 -0.42 0.56", "Hf -0.89 2.20 1.11", "S 0.58 0.17 1.31", "S -0.99 -0.66 -1.86", "Hf -2.74 4.91 0.27", "S -0.84 4.36 2.04", "S -2.55 2.54 -0.72", "Hf 0.94 -1.72 -0.54", "S 2.58 -2.60 1.17", "S 0.99 -3.84 -1.84", "Hf 2.67 1.57 0.10", "S 2.77 -0.40 -1.57", "Hf 0.96 4.85 0.21", "S 2.76 3.62 1.60", "S 0.63 2.63 -0.93", "S -6.42 0.41 1.66", "S -4.15 -2.61 0.93", "Hf -4.58 1.78 0.61", "S -2.83 1.13 2.35", "S -4.27 -0.22 -1.10", "S -4.63 3.97 1.77", "Hf -0.89 -4.96 -0.49", "Hf -2.81 -2.24 -1.33", "S -1.12 -2.75 0.66", "S -2.79 -4.47 -2.17"]}, "notes_on_the_results": {"doubts": ["The finer k-mesh moved r²SCAN+rVV10's binding energy from 5.29 to 4.85 eV, so it probably depends on the cell's size too."]}, "run_times": ["relaxation with r²SCAN+rVV10 in our DFT code (3 atoms): 8 s on 8 vCPUs (AMD EPYC).", "starting structures, relaxed by the learned potential PET-MAD-S 1.6 (48 atoms): 26 s on 4 vCPUs (AMD EPYC).", "r²SCAN+rVV10 relaxations in our DFT code, with searches for lower electronic states, 10 runs (48 to 49 atoms): 35 to 986 s each on 16 vCPUs (AMD EPYC, Intel Xeon).", "a search for resting places and paths, by the learned potential PET-MAD-S 1.6 (49 atoms): 396 s on 8 vCPUs (Intel Xeon).", "r²SCAN+rVV10 climbing elastic band in our DFT code, with a search for lower electronic states at its top, 2 runs (49 atoms): 835 to 1,767 s each on 16 vCPUs (AMD EPYC, Intel Xeon).", "single points in our DFT code, with searches for lower electronic states, by r²SCAN+rVV10, rev-vdW-DF2, RPBE, 5 runs (1 to 49 atoms): 140 to 895 s each on 16 vCPUs (AMD EPYC, Intel Xeon).", "HSE06+rVV10 single point in our DFT code, started from r²SCAN+rVV10's, with searches for lower electronic states, 3 runs (49 atoms): 29 to 32 s each on one H100.", "single points in our DFT code, with searches for lower electronic states, by r²SCAN+rVV10 (48 atoms): 30 s on 16 vCPUs (AMD EPYC).", "HSE06+rVV10 single point in our DFT code, started from r²SCAN+rVV10's, with searches for lower electronic states, 2 runs (1 to 48 atoms): 24 s each on one H200.", "r²SCAN+rVV10 single points of the free atom in our DFT code, from 2 starts of its spin, with searches for lower electronic states (1 atoms): 160 s on 8 vCPUs (Intel Xeon).", "rev-vdW-DF2 single points of the free atom in our DFT code, from 2 starts of its spin, with searches for lower electronic states (1 atoms): 64 s on 8 vCPUs (AMD EPYC).", "RPBE single points of the free atom in our DFT code, from 2 starts of its spin, with searches for lower electronic states (1 atoms): 135 s on 8 vCPUs (Intel Xeon).", "HSE06+rVV10 single points of the free atom in our DFT code, from 2 starts of its spin, with searches for lower electronic states (1 atoms): 110 s on 8 vCPUs (AMD EPYC).", "r²SCAN+rVV10 relaxation of the solid metal in our DFT code (2 atoms): 32 s on 8 vCPUs (Intel Xeon)."]}